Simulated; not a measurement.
{"formula": "Sc3SnC", "space_group": "Pm-3m", "property": "relaxed structure and formation energy", "method": {"name": "r²SCAN", "program": "dft", "known_error": "On alloys and other crystals with few anions or none in our tests, it missed measured formation enthalpies by 0.05 eV per atom and volumes by 1.5% on average."}, "notes": ["A learned potential took the relaxation's first steps, and DFT finished it. No distortion of lower symmetry was looked for, except any that an order of spins or orbitals brings, so the crystal may be unstable against one.", "The values with spin–orbit coupling rest on a further run, with no atom moved. All the others leave it out.", "The hull is built from a list of measured and predicted phases of these elements, in the same method. Most of those were relaxed by a learned potential and then loosely by DFT, which in a few left the potential's cell as it was.", "In our tests the cohesive energies of 22 transition metals missed by 0.4 eV per atom on average, and a compound carries its elements' errors in proportion.", "The states at the Fermi level are averaged over about 0.1 eV.", "Our list of phases has no other structure of this formula, so none was compared.", "r²SCAN puts grey tin, the reference for Sn, about 0.1 eV per atom too far below white tin, the metal (against the real difference in Mehl et al., arXiv:2010.07168). So a metal's formation energy can be about 0.1 eV too high for each Sn atom, as our fit to measured intermetallics also finds, with a wide scatter. That changes its energy above the hull only where elemental Sn is a competing phase."], "structure": {"cell": {"a": 4.523}, "sites": [["Sc", "3c", 0, 0.5, 0.5], ["Sn", "1a", 0, 0, 0], ["C", "1b", 0.5, 0.5, 0.5]], "relaxed_in": "r²SCAN", "before_relaxation": {"source": "a calculated one from the Materials Project", "space_group": "Pm-3m", "cell": {"a": 4.53}, "sites": [["Sc", "3c", 0, 0.5, 0.5], ["Sn", "1a", 0, 0, 0], ["C", "1b", 0.5, 0.5, 0.5]]}}, "values": {"formation_energy_eV_per_atom": -0.898, "energy_above_hull_meV_per_atom": 0, "cohesive_energy_eV_per_atom": 5.49, "band_gap_eV": 0.0, "states_at_fermi_level_per_eV_per_atom": 0.51, "unenhanced_sommerfeld_coefficient_mJ_per_K2_per_mol_of_atoms": 1.2, "density_g_per_cm3": 4.77, "volume_Å3_per_atom": 18.5, "magnetic_order": "none", "formation_energy_with_spin_orbit_eV_per_atom": -0.898, "band_gap_with_spin_orbit_eV": 0.0, "states_at_fermi_level_with_spin_orbit_per_eV_per_atom": 0.51, "dimensions_of_bonding": 3, "is_polar": false, "nearest_neighbours_Å": {"Sc–C": 2.26, "Sc–Sn": 3.2}, "neighbours": {"Sc": "2 C at 2.26 Å (180° apart), 8 Sc at 3.20 Å and 4 Sn at 3.20 Å", "Sn": "12 Sc at 3.20 Å [cuboctahedron]", "C": "6 Sc at 2.26 Å [CSc₆ octahedron]"}, "lowest_mixture_of_other_formulas": [{"formula": "Sc4Sn2C", "space_group": "I4/mmm", "share_of_atoms": 0.4, "formation_energy_eV_per_atom": -0.855, "structure_is_from": "Alexandria"}, {"formula": "Sc9Sn3C2", "space_group": "P-3m1", "share_of_atoms": 0.4, "formation_energy_eV_per_atom": -0.762, "structure_is_from": "Alexandria"}, {"formula": "Sc4C3", "space_group": "I-43d", "share_of_atoms": 0.2, "formation_energy_eV_per_atom": -0.641, "structure_is_from": "the Materials Project"}], "energy_above_that_mixture_meV_per_atom": -123}, "notes_on_the_results": {"notes": ["The formation energy is relative to hcp Sc (ferromagnetic in r²SCAN, unlike the real metal; the moments lower it by about 40 meV per atom), grey Sn and graphite.", "The relaxed crystal is itself among the listed phases, one from the Materials Project, and the Materials Project or the COD lists a sample in its space group.", "No lower state came from starting with parallel spins."]}, "run_times": {"relaxation_and_ground_state": ["r²SCAN single point, 5 runs (5 atoms): from 3 s (500 k-points, light settings) to 15 s (500 k-points, spin-polarised, light settings) on 4 vCPUs (Intel Xeon), summing to 42 s.", "r²SCAN relaxation (5 atoms, 500 k-points, 4 steps): 12 s on 4 vCPUs (Intel Xeon).", "r²SCAN single point with band energies (5 atoms, 500 k-points, bands at 118 k-points): 6 s on 4 vCPUs (AMD EPYC).", "r²SCAN single point with density of states (5 atoms, 256 k-points, 2,048-point k-mesh for the density of states): 7 s on 4 vCPUs (Intel Xeon).", "r²SCAN+SOC single point with density of states (5 atoms, 256 k-points, 2,048-point k-mesh for the density of states): 14 s on 16 vCPUs (Intel Xeon).", "Together these used 8.2 vCPU-minutes."]}}